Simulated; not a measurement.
{"formula": "Ca2Mg3Ir2Ga", "space_group": "Cm", "property": "orbital make-up of the electronic states", "method": {"name": "r²SCAN, with Löwdin's projections of the states", "program": "our DFT code", "known_error": "In our tests on 61 crystals, our DFT code and VASP agreed within 0.05 eV on a centre and 1 point on a share nine times in ten, but another choice of orbitals often changes a share by 10 to 60% of itself, and typically moves a centre by 0.1 eV, or by 0.3 for an early metal's d and 0.7 for a metal's p."}, "notes": ["Our DFT code projects the states on free atoms' orbitals, made orthogonal by Löwdin's method, and our own script averages over energy, so counts and shares are approximate.", "A shell's centre is the mean energy of the middle 80% of its filled states, over all its element's atoms, and its marks are the means around their 10% and 90% points. Its count includes its share of the bonds, so a formally empty shell has one too.", "Energies are from the Fermi level, and states are counted down to −12 eV, or −17 for Ga 4s and Ga 4p. A shell may have gaps between its marks, so its centre is a mean and needn't be a level. Weight in a distant band can pull a mark far out, and the centre too.", "Densities of states are of both spins, and are converged to about 5%, except beside narrow peaks and in dips. Those at the Fermi level are averaged over about 0.1 eV, so beside a steep edge they take in its tail.", "The rest of the states lies in shells that aren't named, such as most elements' outer s, or in no orbital, as between the atoms. Most metals' empty p shells aren't projected on, so their neighbours' counts and shares take in part of that weight.", "The empty d shell of Ca is projected on for the shares, and not for the counts.", "The d shell of Ca is wide enough to take in part of the neighbours' states, so its weight at the Fermi level can be too high.", "These states are calculated without spin–orbit coupling, which would split Ir 5d."], "values": {"filled_shells": {"Ir 5d": {"electrons_per_atom": 8.7, "centre_eV": -2.27, "lower_mark_eV": -3.4, "upper_mark_eV": -1.3}, "Ga 4s": {"electrons_per_atom": 1.5, "centre_eV": -6.59, "lower_mark_eV": -8.1, "upper_mark_eV": -2.1}, "Ga 4p": {"electrons_per_atom": 2.7, "centre_eV": -2.99, "lower_mark_eV": -5.0, "upper_mark_eV": -0.5}}, "states_at_the_fermi_level_per_eV_per_atom": 0.5, "mean_states_per_eV_per_atom_in_ranges_from_the_fermi_level": {"−1.5 to 0 eV": 0.42, "−0.3 to 0 eV": 0.41, "0 to 0.3 eV": 0.5, "0 to 1.5 eV": 0.51}, "shares_at_the_fermi_level_percent": {"Ir 5d": 22, "Ca 3d": 19, "Ga 4p": 18, "Ga 4s": 2, "the rest": 39}, "states_at_the_fermi_level_per_eV_per_atom_of_its_element": {"Ca 3d": 0.38, "Ir 5d": 0.43, "Ga 4s": 0.066, "Ga 4p": 0.73}}, "structure": {"cell": {"a": 10.432, "b": 4.215, "c": 7.767, "beta": 91.33}, "sites": [["Ca", "2a", 0, 0, 0], ["Ca", "2a", 0.1171, 0, 0.5228], ["Mg", "2a", 0.3931, 0, 0.3147], ["Mg", "2a", 0.4019, 0, 0.6952], ["Mg", "2a", 0.7182, 0, 0.1935], ["Ir", "2a", 0.2804, 0, 0.989], ["Ir", "2a", 0.8242, 0, 0.5167], ["Ga", "2a", 0.7257, 0, 0.8165]], "relaxed_in": "r²SCAN", "starting_structure": "a calculated one from the Open Quantum Materials Database"}, "ground_state": {"method": "r²SCAN", "program": "our DFT code", "energy_above_hull_meV_per_atom": 37, "magnetic_order": "none"}, "notes_on_the_results": {"notes": ["Within 1.5 eV of the Fermi level the density of states, per eV and atom and averaged over about 0.1 eV, is highest (0.66) at the lower end of that range. Within 1.5 eV of the Fermi level it is lowest (0.29) at −1.00 eV."]}, "run_times": {"this_property": ["Our DFT code, r²SCAN single point with density of states, 2 runs (8 atoms, 405 k-points, 2,601-point k-mesh for the density of states): 71 to 75 s each on 16 vCPUs (AMD EPYC).", "Of these, the runs added for the analysis of the shells (methods run: r²SCAN) used 19 vCPU-minutes.", "Of these, the runs added for the analysis of the Fermi level (methods run: r²SCAN) used 20 vCPU-minutes.", "A calculation may also rest on runs that weren't added for it."]}}